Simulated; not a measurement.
{"formula": "La2Pt4CuSi3", "space_group": "P-4m2", "property": "optical response and colour of a metal", "method": {"name": "r²SCAN", "program": "dft", "known_error": "In our tests on 21 metals, its reflectance near 633 nm missed the measured one by 4 percentage points in the median, but by 19 to 28 in copper, TiN and AuAl₂, and in an earlier test by 38 in VN."}, "notes": ["The spectrum is that of independent particles, without local fields or spin–orbit coupling. The free electrons' damping isn't calculated, but taken as 0.1 eV. The transitions between bands are smeared by 0.1 eV, and their lifetimes, which would smooth peaks and dips, are left out.", "A reflectance is a flat surface's at normal incidence, and the colour is that of its mirror reflection in daylight. They and ε are means over polarisations. The film is free-standing and has that mean ε, and the sunlight is AM1.5G. The sphere is far smaller than the wavelength, and a value for a range is a mean over photon energy.", "r²SCAN misplaces the f levels of La, so the transitions from or to them are unreliable.", "The lowest plasmon is taken as the first energy at which ε₁ rises through zero with an ε₂ under 2, or under 5 if that zero is sharp. The strongest peak of energy loss can lie far higher. Over 8 eV ε₁ often grazes zero, so the plasmon can be many eV wide, and another zero could have counted. Its energy hasn't been tested against measurement."], "structure": {"cell": {"a": 4.305, "c": 9.875}, "sites": [["La", "2g", 0, 0.5, 0.2599], ["Pt", "1a", 0, 0, 0], ["Pt", "1b", 0.5, 0.5, 0], ["Pt", "2g", 0, 0.5, 0.6298], ["Cu", "1c", 0.5, 0.5, 0.5], ["Si", "1d", 0, 0, 0.5], ["Si", "2g", 0, 0.5, 0.8729]], "relaxed_in": "r²SCAN", "starting_structure": "a calculated one from the Alexandria database"}, "values": {"unscreened_plasma_energy_of_free_electrons_eV": 4.23, "least_unscreened_plasma_energy_over_polarisations_eV": 2.45, "polarisation_of_plasmon_and_onset": "across c", "lowest_plasmon_eV": 14.66, "interband_onset_eV": null, "reflectance_percent": {"450 nm": 46, "550 nm": 45, "633 nm": 48, "650 nm": 48}, "permittivity_at_633_nm": {"ε1": 0.44, "ε2": 14}, "interband_ε2": {"0.5 eV": 60, "0.75 eV": 43, "1 eV": 27, "1.25 eV": 21, "1.5 eV": 19, "2 eV": 14, "3 eV": 12, "5 eV": 8.8}, "colour_CIELAB": {"L*": 74, "a*": 2, "b*": 1, "C*": 2}, "sunlight_absorbed_by_an_opaque_piece_percent": 44, "daylight_through_a_10_nm_film_percent": 32, "width_of_hyperbolic_range_eV": 0.0, "absorption_of_a_small_sphere_in_water_um2_per_um3": {"400 to 700 nm": 19, "700 to 1350 nm": 7.0}, "mean_interband_ε2_from_800_to_2500_nm": 31}, "ground_state": {"method": "r²SCAN", "program": "dft", "energy_above_hull_meV_per_atom": 5, "magnetic_order": "none"}, "notes_on_the_results": {"notes": ["The free electrons' plasma energy is 4.23 eV (4.9 across c and 2.5 along c). The plasmon is given for light polarised across c, where the crystal conducts best. That polarisation's ε₁ first rises through zero at 1.83 eV, but with an ε₂ of 13 that is too damped to count as a plasmon. The lowest zero that is sharp, or has little loss, is the plasmon at 14.66 eV.", "Up to 8 eV, the mean ε₂ of the transitions between bands has a local peak of 10 at 4.4 eV. For light polarised across c, the ε₂ of the transitions between bands is already over 1 at 0.3 eV, the lowest energy that is looked at, so no onset is given. A clear window, in which it stays under 1 just above the plasmon, is looked for only where the plasmon lies under 5 eV.", "At 633 nm, by axis, ε is 2.6 + 14i across c and −3.8 + 15i along c. Depending on the polarisation, it reflects 45% across c and 55% along c, a contrast of 10 points.", "Between 0.5 and 5 eV, a small sphere of it in water absorbs with its most prominent peak at 3.32 eV, where its cross-section for each volume is 37 μm² per μm³ and ε is −0.14 + 7.8i for the polarisation that absorbs most. By 5 eV that cross-section has risen further, to 49. The sphere's plasmon needs ε₁ near −3.5 and a small ε₂.", "From 5.97 eV to 6.92 eV, ε₁ is negative for one polarisation and positive for another, and that is the widest of several such stretches. But to count as hyperbolic it has to be larger in size than ε₂ in both, and no such range is 0.05 eV wide. Within that stretch it comes nearest at 6.31 eV, where ε is 0.60 + 6.8i across c and −0.68 + 7.6i along c."]}, "run_times": {"this_property": ["r²SCAN single point with independent-particle optics (10 atoms, 294 k-points, 147-point k-mesh for the optics, 164 bands, k·p interpolation between the k-points): 2.0 min on 4 vCPUs (AMD EPYC)."]}}